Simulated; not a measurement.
{"formula": "Cu3NbS4", "space_group": "P-43m", "property": "point defect", "of": {"defect": "Nb on Cu's site"}, "method": {"name": "r²SCAN supercell at one k-point, searched from several starting structures in PBEsol, corrected for its size, and set against HSE06's band edges", "program": "VASP 6.6.1, with our DFT code for the band edges and the permittivity, our DFT code for the search for higher spins, and pydefect 0.10.1 for the correction", "known_error": "This sort of defect wasn't checked systematically, but donors' levels deeper than 0.1 eV were 0.4 eV from measured ones on average, and anion vacancies' 0.6 eV; formation energies were 0.5 eV off for Schottky and Frenkel pairs, nearly all in halides, and a like calculation of neutral oxygen vacancies was 0.8 eV off."}, "notes": ["Where Nb has a partly filled d or f shell, its levels are less sure, since r²SCAN misplaces such a shell.", "The remaining notes are on the crystal's structure and ground state.", "r²SCAN puts Cu's and Ag's filled d levels too high, so such a compound's gap is typically 0.6 to 1.1 eV too narrow, and can close."], "caution": "Some of these results are doubtful; see the notes after them.", "values": {"host_band_gap_eV": 2.63, "stable_charges": null, "transition_levels": [{"charges": "+2/+1", "above_valence_band_eV": null, "below_conduction_band_eV": null}, {"charges": "+1/0", "above_valence_band_eV": 1.28, "below_conduction_band_eV": 1.35}, {"charges": "0/-1", "above_valence_band_eV": 2.17, "below_conduction_band_eV": 0.46}], "formation_energy_with_fermi_level_at_valence_band_top_eV": {"+2": null, "+1": 1.97, "0": 3.25, "-1": 5.42, "-2": 8.52}, "formation_energy_with_fermi_level_in_mid_gap_eV": 3.25, "growth_for_these_energies": {"favours_the_defect": "most", "chemical_potentials_from_elements_at_0_K_eV": {"Nb": -2.32, "Cu": 0.0}, "in_equilibrium_with": ["elemental Cu", "solid Cu₂Nb₃S₆ from our own calculations"]}, "opposite_growth": {"chemical_potentials_from_elements_at_0_K_eV": {"Nb": -3.54, "Cu": -0.17}, "in_equilibrium_with": ["solid CuS from our own calculations"], "adds_to_formation_energy_eV": 1.05}, "unpaired_electrons": {"+2": 0, "+1": 1, "0": null, "-1": 1}, "capture_of_a_carrier": {"charge_before": 1, "captures": "electron", "zero_phonon_line_eV": 1.35, "relaxation_energy_eV": 0.04, "mean_phonon_energy_meV": null, "huang_rhys_factor": null, "classical_barrier_to_nonradiative_capture_eV": null, "emission_peak_if_radiative_eV": 1.31, "emission_width_at_300_K_eV": 0.1}}, "structure": {"cell": {"a": 5.485}, "sites": [["Cu", "3c", 0, 0.5, 0.5], ["Nb", "1b", 0.5, 0.5, 0.5], ["S", "4e", 0.2568, 0.2568, 0.2568]], "relaxed_in": "r²SCAN", "starting_structure": "a measured one from the Crystallography Open Database"}, "ground_state": {"method": "r²SCAN", "program": "our DFT code", "energy_above_hull_meV_per_atom": 0, "magnetic_order": "none"}, "notes_on_the_results": {"notes": ["Charges from +4 to −2 were calculated, in a supercell of 48 atoms whose images lie 9.5 Å apart. There, at one mean-value k-point, away from Γ, VASP relaxed 20 defect structures with PBEsol, and then, with r²SCAN, the best at each charge that the defect held. A relaxation stops, often at its first step in the second functional, once it is predicted to gain under 4 meV more in the first or 8 meV in the second, and that gain is counted. One that runs out of steps may have up to 50 meV left. The size correction (after Kumagai and Oba) uses a static permittivity of 6.4.", "Aligned by the mean electrostatic potential, HSE06's valence-band top lies 0.63 eV below r²SCAN's, and its conduction-band bottom 0.17 eV above r²SCAN's, whose gap is 1.83 eV with the supercell's settings. Unless it is said below, a deep level stays put while those edges move, so its depth changes by that edge's shift.", "At a charge of +2, it has 4 S at 2.42 Å and 2 Nb at 2.84 Å, where Cu had 4 S at 2.35 Å and 2 Nb at 2.74 Å. At a charge of +1, with one unpaired electron and 79% of the atoms' spin on three Nb, it has 4 S at 2.43 Å and 2 Nb at 2.85 Å, where Cu had 4 S at 2.35 Å and 2 Nb at 2.74 Å. At a charge of 0, it has 4 S at 2.43 Å and 2 Nb at 2.86 Å, where Cu had 4 S at 2.35 Å and 2 Nb at 2.74 Å. At a charge of −1, with one unpaired electron and 64% of the atoms' spin on one Nb, it has 4 S at 2.43 Å and 2 Nb at 2.87 Å, where Cu had 4 S at 2.35 Å and 2 Nb at 2.74 Å.", "Where a closed shell's last filled and first empty orbitals lay close in energy and were at least partly localised, our DFT code relaxed it in r²SCAN both without spin and as a triplet. For the charge of 0, where they lay 0.47 eV apart, the triplet was then relaxed in VASP too, and there it lies 0.02 eV higher than the closed shell. So the spin at 0 is unsure in r²SCAN. For the charge of −2, where they lay 0.22 eV apart, the triplet puts an electron into the conduction band, and so isn't counted as a state of the defect; its total energy is 0.05 eV higher than the closed shell's. With the true, wider gap the defect might hold such a triplet, so the spin at −2 is unsure in r²SCAN. No state with opposed spins and no net moment was sought.", "At a charge of +1 the defect can capture an electron from the conduction-band bottom, which frees 1.35 eV. The atoms then move, by 1.2 amu^½ Å in mass-weighted distance, and give 0.04 eV to phonons, so the emission peaks at 1.31 eV. They relax too little within the cell for the phonons' energy to be told from noise, but by a classical estimate the band is 0.10 eV wide at half its height at 300 K. As it came, that energy is 34 meV, for a Huang–Rhys factor of 1.1, which is only for information. The two states' parabolas cross 11.9 eV up, which is the classical barrier to capture without light. Any error in HSE06's gap passes into these energies. With so little relaxation the barrier can't be told from noise either. In our tests in GaN, this method's emission peaks were 0.15 to 0.9 eV too low.", "This method gives each carrier all of its band edge's move from r²SCAN to HSE06, or none of it, though a carrier may really take a part. Carriers that several atoms near the defect share are given none, which may leave the calculated state too low at a charge of +2 and +1. So the energy at a charge of +2 turns on that, and isn't settled. That leaves the list of stable charges and the level (+2/+1) unsettled.", "These numbers aren't settled, and are only for information. The charges that came out stable are +2, +1, 0 and −1. With the Fermi level at the valence-band top, the formation energy came out at 1.62 eV at a charge of +2. Counted from the valence-band top, the runs put the level (+2/+1) at 0.36 eV.", "Only the nearest neighbours are listed, so longer bonds may be left out. HSE06 often makes so wide a gap too narrow, by a few tenths of an eV or, in the widest, by over 2 eV, so levels may lie further from one edge or both than is given, and one just inside the true gap may be missed. The edges' error also passes into the formation energies of charged states, and of those with a shallow or localised carrier."]}, "run_times": {"this_property": ["Our DFT code, r²SCAN single point (8 atoms, 54 k-points): 7 s on 4 vCPUs (AMD EPYC).", "Our DFT code, HSE06 single point with band energies (8 atoms, 54 k-points, bands at 5 k-points): 41 s on 16 vCPUs (AMD EPYC).", "Our DFT code, r²SCAN single point with band energies (8 atoms, 108 k-points, bands at 4 k-points): 8 s on 4 vCPUs (AMD EPYC).", "Our DFT code, r²SCAN DFPT Γ-point phonons, permittivity and Born charges with their ground state (8 atoms, 5×5×5 k-mesh, further k-points of its own for the field's response): 19 s on 16 vCPUs (AMD EPYC).", "pydefect, finite-size charge corrections, 21 runs: 3 s each on 4 vCPUs (AMD EPYC), summing to 63 s.", "Our DFT code, r²SCAN relaxation of a supercell's atoms, to compare its spins, 4 runs (48 atoms, 1 k-point, 3 steps): from 34 s to 10 min (spin-polarised) on 4 vCPUs (Intel Xeon), summing to 24 min.", "Its runs, timed or not, include those on the perfect crystal, and any on an element, but not those behind its hull of competing phases."]}}